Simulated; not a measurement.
{"material": "amorphous Zr₅₆Hf₃₇La₇ oxynitride with 35% N", "family": "amorphous high-κ oxides", "design": {"base": "Zr", "second": "Hf", "second_percent": 37, "third": "La", "third_percent": 7, "fourth": null, "fourth_percent": 0, "nitrogen": 35}, "nominal_atomic_percent": {"Hf": 13.85, "La": 2.62, "N": 21.9, "O": 40.68, "Zr": 20.96}, "method": "One cell of this glass, which learned potentials quenched from the melt and DFT then relaxed. One cell's values scatter about the glass's. Springs kept the hot anions from pairing. So fast a quench leaves more disorder than a real glass has, and the composition may really crystallise or unmix. VASP then calculated the cells in r²SCAN+rVV10 at one k-point, without spin. A cell counts as relaxed if no force is over 0.15 eV/Å. A learned potential proposes how the ions follow a strain or a field, and directions in which it slides are pinned. That can leave one cell's modulus a fifth too high. The moduli are Voigt's averages, an upper bound. Neighbours are counted within 1.32 times the cation's usual distance to its three nearest anions, and their means are over the cations. The mean bond length averages each kind of bond's median. The formation energy is from the elements' crystals and molecules, whose runs had their own cutoff and k-meshes, with no correction. The electrons' responses are plain r²SCAN's. The spectrum is of independent electrons on a finer mesh, with the empty bands raised by HSE06's shift. Tauc's line is fitted where α is 30,000 to 200,000 per cm, and no gap is given where it ends well below the cells' lowest transitions. The index is at 633 nm, from ε∞ in a finite field, with that spectrum's dispersion.", "check_against_measurements": {"summary": "Against measurements on dense films and bulk glasses of oxides and oxynitrides, this method's mean error, and its root-mean-square error in a change, were: density 1% low and 5% (45 cases); Young's modulus 18% low and 21% (29 cases); index 1% high and 3% (34 cases); dielectric constant κ 3% low and 37% (76 cases); Tauc gap 13% low and 23% (31 cases, and 1 with no value). Over amorphous materials of all sorts, they were 1% high and 2% for 50 bond lengths, and 1% high and 13% for 53 coordination numbers. No formation energy or thermal conductivity was compared.", "properties": {"density": {"bar": "met", "least_change_taken_as_resolved": "12%"}, "Young's modulus": {"bar": "missed, with an error in a change of 21% (23% among films), against a bar of 11% and 64% for predicting no change", "least_change_taken_as_resolved": "26%"}, "refractive index": {"bar": "missed, with an error in a change of 4.1% among films, against a bar of 3.5% and 19% for predicting no change", "least_change_taken_as_resolved": "7%"}, "dielectric constant κ": {"bar": "missed, with an error in a change of 37% (45% among films), against a bar of 15% and 90% for predicting no change", "least_change_taken_as_resolved": "57%"}, "Tauc gap": {"bar": "missed, with an error in a change of 23%, against a bar of 9% and 39% for predicting no change", "least_change_taken_as_resolved": "26%"}, "mean bond length": {"bar": "missed, with an error in a change of 2.7% among films, against a bar of 2% and 22% for predicting no change", "least_change_taken_as_resolved": "4%"}, "mean coordination number": {"bar": "missed, with an error in a change of 13% (15% among films), against a bar of 10% and 69% for predicting no change", "least_change_taken_as_resolved": "17%"}}}, "known_limit": "In the comparison with measurements, five of nine films with much La or Zr had a calculated κ of 1.6 to 1.8 times the measured one, though two of LaLuO₃ had a third too little. So a rise in κ that comes from adding either may not be real.", "atoms_in_the_cell": {"Hf": 14, "La": 3, "N": 21, "O": 41, "Zr": 20}, "density_g_per_cm3": 7.013, "youngs_modulus_gpa": 127.836, "mean_coordination": 5.946, "mean_bond_length_angstrom": 2.181, "formation_energy_ev_per_atom": -2.979, "bulk_modulus_gpa": 109.849, "shear_modulus_gpa": 48.94, "failures": [], "structure_from_the_learned_potential": {"cubic_cell_side_angstrom": 11.013, "positions_angstrom": {"Hf": [[4.598, 3.409, 1.352], [10.947, 9.445, 5.31], [3.52, 6.185, 2.982], [2.715, 8.473, 0.052], [3.557, 5.105, 8.699], [7.812, 8.745, 0.24], [5.359, 4.78, 5.862], [7.249, 5.41, 2.662], [8.928, 5.669, 10.852], [10.628, 10.703, 0.91], [4.952, 9.067, 2.569], [8.421, 9.859, 3.441], [8.032, 2.348, 1.977], [6.18, 3.391, 9.747]], "La": [[0.273, 3.947, 7.484], [0.299, 4.267, 2.198], [10.967, 7.466, 8.706]], "N": [[4.464, 4.386, 10.531], [1.464, 1.777, 3.233], [10.235, 10.825, 3.788], [7.306, 9.177, 5.1], [6.409, 2.449, 0.626], [3.535, 5.273, 4.81], [7.561, 7.437, 7.392], [4.681, 6.136, 7.214], [6.446, 1.037, 6.105], [7.01, 5.302, 9.819], [9.74, 10.349, 10.173], [8.582, 0.29, 8.035], [6.838, 5.815, 4.678], [9.794, 5.299, 9.012], [4.199, 2.053, 2.891], [5.796, 9.698, 7.576], [5.295, 5.269, 2.039], [4.243, 8.007, 4.179], [4.547, 2.827, 5.457], [9.767, 8.16, 4.112], [3.846, 9.544, 9.686]], "O": [[6.221, 7.999, 10.253], [3.666, 0.076, 6.251], [9.412, 5.542, 6.233], [9.92, 9.116, 7.003], [0.827, 3.501, 0.189], [1.392, 7.318, 10.36], [2.228, 3.599, 8.666], [1.861, 5.988, 7.544], [3.394, 0.987, 8.785], [8.118, 2.754, 9.109], [8.525, 4.241, 1.346], [0.427, 0.262, 6.255], [9.375, 9.17, 1.64], [6.87, 9.047, 2.149], [9.178, 5.524, 3.602], [5.98, 1.367, 8.984], [9.539, 2.565, 6.124], [0.268, 1.742, 8.799], [7.032, 3.34, 3.586], [10.388, 6.233, 1.188], [7.258, 3.992, 6.645], [4.023, 7.569, 1.351], [9.299, 1.295, 0.841], [3.961, 6.851, 9.76], [1.513, 6.613, 2.898], [1.447, 8.255, 5.556], [7.483, 6.749, 1.149], [3.556, 1.785, 0.282], [9.06, 7.608, 10.217], [7.482, 0.724, 3.132], [1.13, 9.651, 8.622], [9.677, 2.837, 3.479], [4.979, 10.66, 3.828], [3.684, 8.505, 7.009], [3.93, 10.247, 1.244], [1.151, 3.322, 5.385], [4.947, 3.617, 8.005], [6.793, 10.536, 10.759], [1.312, 0.632, 0.43], [2.789, 4.286, 2.363], [1.107, 9.167, 1.411]], "Zr": [[8.664, 4.105, 4.908], [7.897, 1.982, 7.179], [7.728, 9.571, 7.081], [2.771, 0.85, 2.028], [4.78, 0.223, 10.344], [8.052, 5.517, 7.966], [5.356, 7.868, 8.369], [10.971, 1.568, 4.597], [2.917, 10.144, 7.972], [1.765, 2.245, 10.116], [4.719, 1.644, 7.165], [8.174, 0.827, 10.062], [5.802, 1.556, 4.157], [5.49, 6.204, 0.092], [2.887, 3.226, 4.249], [2.898, 6.893, 6.007], [10.928, 7.709, 2.363], [8.306, 7.141, 5.264], [10.608, 10.953, 8.231], [5.009, 9.555, 5.589]]}}, "structure_relaxed_by_dft": {"cubic_cell_side_angstrom": 11.045, "positions_angstrom": {"Hf": [[4.625, 3.42, 1.352], [10.976, 9.475, 5.322], [3.536, 6.189, 2.975], [2.749, 8.482, 0.041], [3.561, 5.137, 8.74], [7.837, 8.768, 0.246], [5.369, 4.798, 5.895], [7.266, 5.419, 2.664], [8.967, 5.685, 10.885], [10.657, 10.725, 0.915], [4.958, 9.091, 2.576], [8.428, 9.888, 3.436], [8.069, 2.36, 1.986], [6.188, 3.404, 9.76]], "La": [[0.292, 3.973, 7.51], [0.301, 4.301, 2.223], [10.985, 7.504, 8.743]], "N": [[4.5, 4.417, 10.56], [1.503, 1.75, 3.293], [10.249, 10.865, 3.797], [7.306, 9.195, 5.104], [6.44, 2.453, 0.621], [3.567, 5.293, 4.825], [7.591, 7.464, 7.43], [4.683, 6.167, 7.24], [6.461, 1.034, 6.117], [7.047, 5.311, 9.849], [9.752, 10.388, 10.203], [8.596, 0.285, 8.053], [6.886, 5.804, 4.701], [9.832, 5.319, 9.032], [4.224, 2.064, 2.904], [5.818, 9.721, 7.593], [5.322, 5.287, 2.036], [4.26, 8.028, 4.198], [4.561, 2.838, 5.482], [9.782, 8.2, 4.118], [3.882, 9.566, 9.712]], "O": [[6.267, 8.019, 10.26], [3.678, 0.083, 6.29], [9.424, 5.555, 6.264], [9.953, 9.151, 7.018], [0.799, 3.472, 0.227], [1.41, 7.332, 10.373], [2.241, 3.622, 8.736], [1.861, 6.013, 7.565], [3.407, 0.981, 8.827], [8.129, 2.746, 9.125], [8.547, 4.26, 1.357], [0.414, 0.259, 6.263], [9.399, 9.202, 1.642], [6.882, 9.083, 2.146], [9.209, 5.554, 3.618], [5.988, 1.374, 9.016], [9.563, 2.575, 6.13], [0.278, 1.746, 8.812], [7.077, 3.347, 3.6], [10.427, 6.239, 1.194], [7.275, 3.997, 6.658], [4.044, 7.582, 1.366], [9.307, 1.267, 0.862], [3.978, 6.89, 9.797], [1.521, 6.617, 2.896], [1.454, 8.29, 5.555], [7.502, 6.765, 1.144], [3.564, 1.809, 0.295], [9.104, 7.622, 10.268], [7.507, 0.728, 3.139], [1.126, 9.694, 8.652], [9.72, 2.857, 3.479], [4.991, 10.683, 3.828], [3.692, 8.543, 7.028], [3.901, 10.252, 1.245], [1.134, 3.379, 5.373], [4.957, 3.645, 8.02], [6.805, 10.56, 10.791], [1.321, 0.624, 0.443], [2.813, 4.298, 2.382], [1.096, 9.167, 1.39]], "Zr": [[8.691, 4.122, 4.921], [7.926, 1.979, 7.195], [7.742, 9.599, 7.089], [2.79, 0.85, 2.039], [4.79, 0.23, 10.384], [8.076, 5.536, 7.991], [5.37, 7.902, 8.396], [10.995, 1.571, 4.612], [2.917, 10.176, 8.003], [1.753, 2.242, 10.161], [4.726, 1.66, 7.192], [8.179, 0.834, 10.103], [5.828, 1.555, 4.157], [5.518, 6.234, 0.088], [2.9, 3.23, 4.271], [2.911, 6.918, 6.021], [10.969, 7.725, 2.362], [8.336, 7.165, 5.274], [10.629, 10.992, 8.245], [5.005, 9.596, 5.602]]}}, "run_times": ["melt and quench on the learned potential PET-MAD-S 1.6 (with VASP's single points, to correct its pressure), 6 runs (96 to 99 atoms): 3,620 to 8,509 s each on 4 vCPUs (AMD EPYC, Intel Xeon).", "r²SCAN+rVV10 relaxation in VASP, 6 runs (96 to 99 atoms): 301 to 4,783 s each on 16 vCPUs (AMD EPYC, Intel Xeon).", "r²SCAN response to a field in VASP, 4 runs (96 to 99 atoms): 1,646 to 3,943 s each on 16 vCPUs (AMD EPYC, Intel Xeon).", "r²SCAN+rVV10 force constants in VASP, 4 runs (96 to 99 atoms): 591 to 990 s each on 16 vCPUs (AMD EPYC, Intel Xeon).", "r²SCAN+rVV10 elastic constants in VASP, 6 runs (96 to 99 atoms): 1,003 to 2,867 s each on 16 vCPUs (AMD EPYC, Intel Xeon).", "HSE06 levels in VASP, 4 runs (96 to 99 atoms): 222 to 506 s each on 16 vCPUs (AMD EPYC, Intel Xeon).", "r²SCAN optical spectrum in VASP, 4 runs (96 to 99 atoms): 1,164 to 1,830 s each on 16 vCPUs (AMD EPYC, Intel Xeon)."]}